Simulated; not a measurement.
{"film": "amorphous InGaZnO₄ of low density (5.24 g/cm³)", "defect": "an oxygen vacancy", "method": "Plane-wave PAW DFT in VASP 6.6.1, with the potentials In_d, Ga_d_GW, Zn, O and H, at 450 eV, in a periodic amorphous cell of about 72 metal atoms, made self-consistent at the one k-point (¼, ¼, ¼). Each run begins with a rough one in PBEsol, which in a charged cell gives a BRMIX warning, as it starts from neutral atoms. Every run is a single point at a structure that r²SCAN relaxed in our DFT code, in a cell that a learned potential had quenched. A defect's structure is a minimum from a search about one site. It needn't be the lowest there, nor its charge the stable one. The cell has one defect for about 100 O, and a uniform background cancels any charge. Its O are matched to the perfect film's by the least movement, which also names any vacant site, and a distance from the defect is from the nearest of that site and its H. r²SCAN and LAK are meta-GGAs, and HSE06 is a screened hybrid. A shift is a core electron's binding energy, as XPS sees it, less its element's mean in the perfect cell. An initial-state shift has no hole, and is that of the depth of r²SCAN's 1s level, for the metals too. A shift with the hole comes from the cost in total energy of taking an electron from one atom's O 1s, In 3d, Ga 2p or Zn 2p shell and out of the cell, while the valence electrons relax, without spin, and the atoms and the other core electrons are held. That cost less the 1s level's depth is set against its mean over eight O, or two atoms of that metal, drawn at random from the perfect cell, and the difference is added to the initial-state shift. A defect's cell is aligned with the perfect one on the levels of the half of the atoms that lie furthest from the defect. The atoms described are any hydroxyl's O, the nearest metal to any H on metal and, where electrons are trapped, the nearby metal or pair of metals whose spheres gain most s electrons in r²SCAN. Beside an H, those must also match the metals that hold the electrons in our DFT code. If that leaves no O or no metal, the most changed one is added, which is that within 4 Å whose 1s level the defect moves most, up or down. In, Ga and Zn count as bonded to O within 2.65, 2.35 and 2.5 Å, and to H within 2.45, 2.2 and 2.25, and H to O within 1.3.", "film's_making": "The film is modelled by 8 cubic, periodic and stoichiometric cells of 168 atoms, with no surface and no hydrogen of their own. A learned potential cooled each from a melt, at 10 K/ps from 1,900 to 700 K, in a swollen box that it then released, which left it less dense, with wider voids. r²SCAN relaxed the cells to zero pressure, though a cube keeps a shear stress of about 1 GPa, and aged them: it put a vacancy (neutral, and +2) or a proton at each O, or a hydride beside each metal atom, relaxed, undid that and relaxed again, and kept any form that was over 0.04 eV lower with no O–O or metal–metal bond. A wider search can still find lower ones. A sputtered or ALD film isn't made so, and its structure may differ.", "known_errors": "An initial-state shift can have the wrong sign beside a defect: in our first 450 or so defects, r²SCAN's hole added 0.4 to 1.0 eV at a hydroxyl, and took 0.3 to 1.0 eV from a metal with trapped electrons, 0.2 ± 0.1 from a hydride's metal and 0.1 ± 0.2 from an O beside a vacancy. Beside a charged defect that was alone, with no free carriers, the shifts would be roughly 0.2 eV higher for each positive charge and lower for each negative one, which can be 100% of them, and that isn't added. The few drawn atoms leave the zero of the shifts with a hole unsure by about 0.04 eV, or 8% of a shift of 0.5 eV. In five defects' cells, a cutoff of 600 eV or four k-points moved r²SCAN's shifts by at most 0.01 eV, or 2% of their mean size. Between gases, such shifts were within about 5% of those of PySCF with all electrons, though each metal had only two or three gases. No larger cell was tried, and no second code has repeated a film.", "lab_check": "Against hydroxyls' measured O 1s shifts in eight crystalline hydroxides and oxyhydroxides, r²SCAN's were 14% (0.16 eV) off on average, mostly too small, which passes our bar of 25%. LAK's and HSE06's were 12% off. In amorphous InGaZnO₄, ZnGa₂O₄ and ZnAl₂O₄, seven separations of O 1s from a metal's line, less the same in that metal's own oxide, were 92% (0.23 eV) off in r²SCAN, which misses that bar, though the sources themselves scatter by 0.1 to 0.3 eV. The shifts of metal–metal bonds in GaSe and InSe had the right sign and were 33% too small, but are too few for a test. No shift at a vacancy or a hydride was checked.", "series": "XPS shifts: oxygen vacancies in amorphous InGaZnO₄ of low density (5.24 g/cm³)", "cell": {"name": "cell 2, site 87", "atoms_with_no_defect": "In24 Ga24 Zn24 O96", "side_Å": 13.11, "film's_density_g/cm³": 5.24}, "charge": "+2", "metals_about_the_vacant_site_in_the_perfect_film": "In2Zn", "atoms_within_4_Å_of_the_defect_or_described_below,_by_their_numbers_in_this_cell,_xyz_in_Å": "the vacant site: 0.00 0.00 0.00; O 124: -1.07 1.48 -0.06; In 1: -1.87 -0.31 0.62; In 0: 0.99 1.87 -0.12; Zn 63: -0.11 -0.93 -2.10; O 102: -1.28 -1.85 -0.77; O 140: 1.31 0.60 -1.95; O 132: -0.71 -0.37 2.65; O 101: 1.87 -0.10 2.09; Ga 28: 0.86 -1.57 2.56; Zn 64: 0.56 1.17 2.89; O 81: -1.28 0.46 -2.89; O 104: 0.83 -2.91 1.37; O 127: 1.13 2.72 1.77; Zn 51: -0.50 -3.50 0.07; O 164: 3.16 1.77 -0.26; O 158: -2.59 -1.91 1.83; O 122: 0.85 3.26 -1.66; O 77: -3.32 1.10 1.40; In 14: 0.03 2.08 -3.16; Zn 50: -2.96 1.19 -2.14; Ga 24: 3.11 1.11 -2.07; O 80: -3.80 -0.42 -1.12", "about_this_form": ["The film doesn't go back once this defect is undone, so its changes include a lasting rearrangement."], "atoms": [{"line": "O 1s of atom 102", "is": "the most changed O within 4 Å", "neighbours_(and_how_many_O_each_metal_has)": "Zn at 2.01 Å (4 O), Zn at 2.01 Å (4 O), In at 2.15 Å (6 O), In at 2.24 Å (6 O)", "from_the_defect_Å": 2.38, "in_the_perfect_film": "Zn at 1.93 Å (4 O), In at 2.10 Å (6 O), Zn at 2.11 Å (5 O), In at 2.16 Å (5 O)", "moved_from_there_Å": 0.36, "initial-state_shift_in_r²SCAN_eV": 0.63, "of_which_the_change_from_the_perfect_film_eV": 0.93, "shift_with_the_hole_eV": {"r²SCAN": 0.34, "LAK": 0.35, "HSE06": 0.35}}, {"line": "Zn 2p of atom 63", "is": "the most changed metal within 4 Å", "neighbours": "O at 1.91, 1.98, 2.01 and 2.09 Å; nearest metal Zn at 3.11 Å", "from_the_defect_Å": 2.3, "in_the_perfect_film": "O at 2.00, 2.00, 2.07, 2.11 and 2.18 Å; nearest metal Zn at 2.95 Å", "moved_from_there_Å": 0.36, "initial-state_shift_in_r²SCAN_eV": 0.07, "of_which_the_change_from_the_perfect_film_eV": 0.52, "shift_with_the_hole_eV": {"r²SCAN": 0.12, "LAK": 0.11, "HSE06": 0.14}}], "other_atoms_within_4_Å": {"columns": "the atom (and its neighbours), its distance from the defect in Å, its initial-state shift in r²SCAN, and the change in that from the perfect film, in eV", "rows": ["O 124 (In3, was In3Zn) 1.82 0.04 0.33", "In 1 (6 O, was 5 O) 1.99 0.48 0.33", "In 0 (5 O) 2.12 0.09 0.33", "O 140 (In2GaZn, was InGaZn2) 2.43 0.38 0.83", "O 132 (InGa2Zn, was Ga2Zn) 2.77 0.97 0.69", "O 101 (Ga2Zn) 2.80 0.34 0.60", "Ga 28 (4 O) 3.12 0.33 0.42", "Zn 64 (4 O) 3.17 0.57 0.48", "O 81 (In2Zn2) 3.20 0.13 0.42", "O 104 (Ga2Zn) 3.32 0.26 0.24", "O 127 (In2Zn2) 3.44 0.05 0.15", "Zn 51 (4 O) 3.54 -0.07 0.32", "O 164 (InGa2Zn) 3.64 0.07 0.27", "O 158 (InGa2) 3.70 0.21 0.14", "O 122 (In3) 3.76 -0.08 0.24", "O 77 (In2Zn2) 3.76 0.32 -0.24", "In 14 (5 O, was 6 O) 3.78 0.26 0.40", "Zn 50 (4 O, was 5 O) 3.84 0.30 0.17", "Ga 24 (4 O) 3.90 0.34 0.33", "O 80 (In3Zn2, was In3Zn) 3.98 0.37 0.65"]}, "initial-state_shifts_in_r²SCAN_of_the_cell's_95_O": {"mean_change_from_the_perfect_film_of_the_13_within_4_Å_eV": 0.4, "greatest_eV": {"here": 0.97, "at_the_same_sites_in_the_perfect_film": 0.97}, "number_over_+0.8_eV": {"here": 2, "at_the_same_sites_in_the_perfect_film": 1}}, "rough_addition_to_the_shifts_beside_the_defect_if_it_were_alone,_with_no_background_or_free_carriers,_as_a_point_charge_in_the_film's_calculated_static_permittivity_eV": 0.51, "mean_seconds_for_one_hole_on_16_vCPUs,_with_the_last_two_starting_from_r²SCAN's_orbitals": {"the start in PBEsol": 300, "r²SCAN": 530, "LAK": 624, "HSE06": 3264}, "run_times": ["r²SCAN ground state, with core levels and field gradients, in VASP, 2 runs (167 to 168 atoms): 774 to 1,088 s each on 16 vCPUs (AMD EPYC).", "single points with a core hole in r²SCAN, then LAK, then HSE06, in VASP, 2 runs (167 atoms): 4,491 to 4,947 s each on 16 vCPUs (AMD EPYC).", "LAK ground state, with core levels and field gradients, in VASP (167 atoms): 790 s on 16 vCPUs (AMD EPYC).", "HSE06 ground state, with core levels and field gradients, in VASP (167 atoms): 2,145 s on 16 vCPUs (Intel Xeon)."]}